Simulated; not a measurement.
{"film": "amorphous In–Ga–Zn oxide (In:Ga:Zn = 5:1:6)", "defect": "an oxygen vacancy", "method": "Plane-wave PAW DFT in VASP 6.6.1, with the potentials In_d, Ga_d_GW, Zn, O and H, at 450 eV, in a periodic amorphous cell of about 72 metal atoms, made self-consistent at the one k-point (¼, ¼, ¼). Each run begins with a rough one in PBEsol, which in a charged cell gives a BRMIX warning, as it starts from neutral atoms. Every run is a single point at a structure that r²SCAN relaxed in our DFT code, in a cell that a learned potential had quenched. A defect's structure is a minimum from a search about one site. It needn't be the lowest there, nor its charge the stable one. The cell has one defect for about 100 O, and a uniform background cancels any charge. Its O are matched to the perfect film's by the least movement, which also names any vacant site, and a distance from the defect is from the nearest of that site and its H. The O K edge is the absorption of X-rays by one O's 1s electron, in the dipole approximation, as the mean of three polarisations. The cell is made self-consistent, without spin, with a whole 1s electron or half of one taken from that O and from the cell, in the meta-GGA r²SCAN or LAK. With that density held, the empty levels are found at four special k-points. A line's energy is its level, plus the cost in total energy of the whole hole in the same functional, plus one constant for each method, which puts crystalline ZnO's highest peak at 537.6 eV, the median of seven published spectra, which span 1.1 eV. Lines are Gaussians, 1 eV wide at half height, and there are no vibrations or excitations of a second electron. Everything is for 528 to 548 eV. The edge is where the cross-section first reaches 0.25 Mb, the mean energy is weighted by it, and a peak is a maximum that stands out by 3% of the highest. An initial-state shift is the depth of r²SCAN's 1s level with no hole, less the mean in the perfect cell. For that, the levels of the half of the atoms that lie furthest from the defect are aligned with the perfect cell's. The O is the hydroxyl's, or at a vacancy the one within 4 Å whose level the vacancy changes most, up or down. It's compared with the O at the same site of the perfect film. A film's spectrum would be the mean over all its O. In, Ga and Zn count as bonded to O within 2.65, 2.35 and 2.5 Å, and to H within 2.45, 2.2 and 2.25, and H to O within 1.3.", "film's_making": "The film is modelled by 7 cubic, periodic and stoichiometric cells of 162 atoms, with no surface and no hydrogen of their own. A learned potential cooled each from a melt, at 10 K/ps from 1,900 to 700 K, at no pressure. 1 more of this film's cells was dropped for beginning to crystallise. r²SCAN relaxed the cells to zero pressure, though a cube keeps a shear stress of about 1 GPa, and aged them: it put a vacancy (neutral, and +2) or a proton at each O, or a hydride beside each metal atom, relaxed, undid that and relaxed again, and kept any form that was over 0.04 eV lower with no O–O or metal–metal bond. A wider search can still find lower ones. A sputtered or ALD film isn't made so, and its structure may differ.", "known_errors": "At three sites in r²SCAN with a whole hole, a 3×3×3 mesh in place of the four k-points changed the cross-section by 1% on average, and moved the edge and peaks by at most 0.1 eV, though a faint peak can come or go. No larger cell was tried, and no second code has repeated a spectrum.", "lab_check": "Six measured peaks of crystalline β-Ga₂O₃, In₂O₃ and Mg(OH)₂ were compared with our nearest ones. On the scale that we had fixed beforehand, from the highest peaks of ZnO and MgO, r²SCAN's with a whole hole were 1.0 eV off on average, or 30% of the peaks' spacing, which misses our bar of 15%. That matched different peaks of MgO, so after seeing the spectra we set the scale here on ZnO alone. On it the miss is 0.5 eV (15%) with a whole hole in either functional, which is no fresh test. Half a hole does as well on the oxides, but gives no separate first peak in the hydroxide. The heights weren't checked, and we found no measured spectrum of a film like these or of a defect.", "series": "O K edges: oxygen vacancies in amorphous In–Ga–Zn oxide (In:Ga:Zn = 5:1:6)", "cell": {"name": "cell 2, site 133", "atoms_with_no_defect": "In30 Ga6 Zn36 O90", "side_Å": 12.76, "film's_density_g/cm³": 6.14}, "charge": "0", "metals_about_the_vacant_site_in_the_perfect_film": "In2Zn2", "atoms_within_4_Å_of_the_defect_or_described_below,_by_their_numbers_in_this_cell,_xyz_in_Å": "the vacant site: 0.00 0.00 0.00; Zn 40: 1.13 -1.32 0.19; In 5: -1.77 -0.36 -0.38; In 11: -0.25 0.11 2.00; Zn 51: 0.66 2.31 0.13; O 114: 1.65 -1.30 -1.71; O 97: -1.70 1.55 1.46; O 125: 1.34 1.56 1.81; O 96: 2.08 1.93 -1.16; O 100: -1.65 -2.27 -1.31; Zn 53: -0.07 -1.92 -2.45; O 106: -1.13 -2.00 2.14; O 157: 2.73 -1.03 1.24; O 91: -2.47 0.94 -1.88; In 7: 1.68 0.60 -2.71; O 142: 1.17 -3.16 0.79; O 77: -0.15 3.30 -1.35; O 94: -0.10 -0.29 -3.61; O 108: -3.48 -0.66 0.82; Zn 37: 3.07 0.62 2.10", "O": "atom 114", "is": "the most changed O within 4 Å", "neighbours_(and_how_many_O_each_metal_has)": "Zn at 1.96 Å (3 O), Zn at 1.97 Å (4 O), In at 2.11 Å (5 O), In at 2.16 Å (5 O)", "from_the_defect_Å": 2.71, "in_the_perfect_film": "Zn at 1.97 Å (4 O), Zn at 1.97 Å (4 O), In at 2.09 Å (5 O), In at 2.15 Å (5 O)", "moved_from_there_Å": 0.15, "initial-state_shift_in_r²SCAN_eV": 0.89, "of_which_the_change_from_the_perfect_film_eV": 0.2, "absorption_in_the_perfect_film": {"cross-section_in_Mb_at_every_0.5_eV_from_528_eV": {"r²SCAN, whole hole": "0.00 0.00 0.00 0.00 0.00 0.00 0.01 0.05 0.16 0.38 0.67 0.82 0.79 0.87 1.05 0.97 0.93 0.92 0.92 0.98 0.92 0.78 0.64 0.53 0.47 0.45 0.46 0.42 0.32 0.25 0.24 0.24 0.23 0.23 0.25 0.30 0.37 0.42 0.42 0.37 0.34", "r²SCAN, half a hole": "0.00 0.00 0.00 0.00 0.00 0.01 0.04 0.10 0.22 0.40 0.57 0.70 0.78 0.92 0.99 1.02 1.03 0.95 1.07 1.25 1.24 1.07 0.86 0.70 0.64 0.65 0.65 0.53 0.39 0.33 0.31 0.28 0.27 0.28 0.31 0.37 0.43 0.45 0.42 0.39 0.37", "LAK, whole hole": "0.00 0.00 0.00 0.00 0.00 0.00 0.02 0.06 0.18 0.41 0.70 0.81 0.78 0.88 1.03 0.93 0.89 0.90 0.91 0.96 0.87 0.73 0.59 0.49 0.43 0.42 0.44 0.41 0.31 0.24 0.23 0.23 0.22 0.22 0.25 0.30 0.36 0.41 0.41 0.36 0.34"}, "peaks_in_eV_(and_Mb)": {"r²SCAN, whole hole": "533.5 (0.82), 535.0 (1.05), 537.5 (0.98), 546.7 (0.43)", "r²SCAN, half a hole": "535.8 (1.04), 537.7 (1.27), 546.4 (0.45)", "LAK, whole hole": "533.5 (0.81), 535.0 (1.03), 537.4 (0.96), 546.7 (0.42)"}, "edge_eV": {"r²SCAN, whole hole": 532.25, "r²SCAN, half a hole": 532.1, "LAK, whole hole": 532.19}, "mean_energy_eV": {"r²SCAN, whole hole": 538.4, "r²SCAN, half a hole": 538.61, "LAK, whole hole": 538.35}}, "absorption_with_the_defect": {"cross-section_in_Mb_at_every_0.5_eV_from_528_eV": {"r²SCAN, whole hole": "0.00 0.00 0.00 0.00 0.00 0.00 0.02 0.07 0.17 0.37 0.68 0.99 1.07 0.89 0.78 0.80 0.88 0.96 0.90 0.85 0.84 0.79 0.64 0.50 0.42 0.43 0.48 0.48 0.39 0.31 0.28 0.27 0.26 0.25 0.25 0.28 0.35 0.38 0.35 0.31 0.31", "r²SCAN, half a hole": "0.00 0.00 0.00 0.00 0.00 0.02 0.06 0.13 0.23 0.39 0.65 0.94 1.05 0.93 0.84 0.91 1.03 1.03 0.99 1.05 1.13 1.06 0.83 0.63 0.57 0.61 0.65 0.60 0.47 0.39 0.36 0.33 0.30 0.28 0.31 0.38 0.41 0.39 0.34 0.32 0.34", "LAK, whole hole": "0.00 0.00 0.00 0.00 0.00 0.00 0.03 0.08 0.19 0.40 0.70 1.00 1.04 0.86 0.76 0.78 0.85 0.93 0.87 0.82 0.81 0.75 0.60 0.45 0.39 0.40 0.45 0.47 0.38 0.30 0.27 0.26 0.25 0.24 0.25 0.28 0.35 0.37 0.34 0.30 0.30"}, "peaks_in_eV_(and_Mb)": {"r²SCAN, whole hole": "533.8 (1.08), 536.5 (0.96), 541.3 (0.49), 546.4 (0.38)", "r²SCAN, half a hole": "533.9 (1.05), 536.2 (1.05), 538.1 (1.13), 541.0 (0.65), 546.0 (0.41)", "LAK, whole hole": "533.8 (1.06), 536.5 (0.93), 541.3 (0.47), 546.4 (0.37)"}, "edge_eV": {"r²SCAN, whole hole": 532.24, "r²SCAN, half a hole": 532.07, "LAK, whole hole": 532.18}, "mean_energy_eV": {"r²SCAN, whole hole": 538.32, "r²SCAN, half a hole": 538.47, "LAK, whole hole": 538.27}}, "change_from_the_perfect_film_eV": {"edge": {"r²SCAN, whole hole": 0.0, "r²SCAN, half a hole": -0.03, "LAK, whole hole": -0.01}, "mean energy": {"r²SCAN, whole hole": -0.08, "r²SCAN, half a hole": -0.14, "LAK, whole hole": -0.08}}, "run_times": ["r²SCAN ground state, with core levels and field gradients, in VASP, 2 runs (161 to 162 atoms): 534 to 599 s each on 16 vCPUs (AMD EPYC).", "r²SCAN single point with a core hole, and its absorption at that density, in VASP, 2 runs (161 to 162 atoms): 1,872 to 3,934 s each on 16 vCPUs (AMD EPYC).", "r²SCAN single point with half a core hole, and its absorption at that density, in VASP, 2 runs (161 to 162 atoms): 1,818 to 1,951 s each on 16 vCPUs (AMD EPYC, Intel Xeon).", "LAK single point with a core hole, and its absorption at that density, in VASP, 2 runs (161 to 162 atoms): 2,480 to 2,751 s each on 16 vCPUs (AMD EPYC).", "LAK ground state, with core levels and field gradients, in VASP, 2 runs (161 to 162 atoms): 936 to 1,005 s each on 16 vCPUs (AMD EPYC)."]}